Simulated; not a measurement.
{"material": "amorphous Ge₂₃Te₆₆Se₁₁", "family": "selector and phase-change alloys", "design": {"base": "Te", "second": "Se", "second_percent": 11, "third": "Ge", "third_percent": 23, "fourth": null, "fourth_percent": 0}, "nominal_atomic_percent": {"Ge": 23.0, "Se": 11.0, "Te": 66.0}, "method": "One cell of this glass, which learned potentials quenched from the melt and DFT then relaxed. One cell's values scatter about the glass's. The melts were cooled under a load, which was chosen to bring six trial glasses near their measured densities. So fast a quench leaves more disorder than a real glass has, and the composition may really crystallise or unmix. VASP then calculated the cells in r²SCAN+rVV10 at one k-point, without spin. A cell counts as relaxed if no force is over 0.15 eV/Å. A learned potential proposes how the ions follow a strain or a field, and directions in which it slides are pinned. That can leave one cell's modulus a fifth too high. The moduli are Voigt's averages, an upper bound. Neighbours are counted within 0.4 Å of the sum of their covalent radii but not across four-membered rings, and their means are over the atoms. The mean bond length averages each kind of bond's median. The formation energy is from the elements' crystals and molecules, whose runs had their own cutoff and k-meshes, with no correction. The electrons' responses are plain r²SCAN's. The spectrum is of independent electrons on a finer mesh, with the empty bands raised by HSE06's shift. Tauc's line is fitted where α is 100,000 to 400,000 per cm. The index is at 1550 nm, from that spectrum alone. The index leaves out the defects' absorption, below the Tauc gap or under 0.25 eV in r²SCAN. A nearly gapless cell's index can be a fifth from the others'.", "check_against_measurements": {"summary": "Against measurements on chalcogenide films and glasses, this method's mean error, and its root-mean-square error in a change, were: density 3% low and 4% (32 cases, and 1 with no value); Young's modulus 14% low and 20% (32 cases); index 7% high and 11% (18 cases); dielectric constant κ 4% high and 24% (8 cases, and 2 with no value); Tauc gap 22% low and 29% (27 cases). Over amorphous materials of all sorts, they were 1% high and 2% for 50 bond lengths, and 1% high and 13% for 53 coordination numbers. Between like materials the Tauc gap did no better than predicting no change. There were too few cases to judge dielectric constant κ. No formation energy or thermal conductivity was compared.", "properties": {"density": {"bar": "met", "least_change_taken_as_resolved": "10%"}, "Young's modulus": {"bar": "missed, with an error in a change of 20%, against a bar of 13% and 44% for predicting no change", "least_change_taken_as_resolved": "22%"}, "refractive index": {"bar": "missed, with an error in a change of 11%, against a bar of 3.5% and 22% for predicting no change", "least_change_taken_as_resolved": "13%"}, "mean bond length": {"bar": "missed, with an error in a change of 2.7% among films, against a bar of 2% and 22% for predicting no change", "least_change_taken_as_resolved": "4%"}, "mean coordination number": {"bar": "missed, with an error in a change of 13% (15% among films), against a bar of 10% and 69% for predicting no change", "least_change_taken_as_resolved": "17%"}}, "failed": {"Tauc gap, between like materials": "an error in a change of 29%, against a bar of 9% and 24% for predicting no change"}}, "atoms_in_the_cell": {"Ge": 23, "Se": 11, "Te": 66}, "density_g_per_cm3": 5.206, "youngs_modulus_gpa": 17.851, "mean_coordination": 2.52, "mean_bond_length_angstrom": 2.659, "formation_energy_ev_per_atom": 0.037, "static_dielectric_constant": 29.041, "refractive_index": 4.306, "tauc_gap_ev": 0.587, "bulk_modulus_gpa": 14.464, "shear_modulus_gpa": 6.896, "electronic_dielectric_constant": 15.319, "hse06_gap_between_levels_at_gamma_ev": 0.834, "failures": [], "structure_from_the_learned_potential": {"cubic_cell_side_angstrom": 15.009, "positions_angstrom": {"Ge": [[4.115, 2.869, 14.369], [6.794, 12.365, 9.778], [5.78, 14.615, 9.694], [11.836, 6.763, 4.353], [7.667, 8.411, 1.252], [8.128, 10.824, 6.71], [5.107, 10.878, 8.756], [13.836, 3.849, 5.623], [14.366, 0.895, 3.076], [3.943, 14.504, 8.061], [0.805, 10.089, 4.377], [1.168, 7.463, 10.703], [2.247, 13.199, 4.925], [12.944, 8.119, 12.091], [1.002, 1.148, 6.94], [9.487, 9.146, 13.507], [13.335, 14.496, 11.571], [5.056, 13.038, 13.086], [14.563, 9.818, 12.644], [7.157, 0.777, 0.674], [4.36, 6.995, 9.101], [11.072, 0.954, 9.478], [1.853, 5.35, 14.403]], "Se": [[3.014, 10.973, 4.612], [4.484, 14.899, 11.679], [4.636, 9.07, 10.263], [14.175, 6.254, 11.282], [8.788, 12.288, 8.514], [5.778, 10.499, 6.53], [4.235, 5.057, 0.25], [12.953, 5.97, 6.369], [14.179, 2.529, 7.588], [0.932, 4.391, 4.701], [2.574, 1.342, 8.723]], "Te": [[5.992, 8.703, 3.251], [4.35, 14.654, 5.469], [13.347, 12.005, 13.231], [10.459, 5.785, 11.736], [6.219, 6.484, 7.363], [9.164, 0.03, 11.046], [7.172, 11.754, 12.249], [5.196, 13.824, 0.58], [9.25, 4.484, 8.107], [11.575, 5.601, 9.16], [3.33, 7.392, 4.889], [2.898, 12.214, 8.725], [3.127, 1.094, 1.103], [6.421, 2.408, 6.722], [9.519, 2.554, 1.362], [8.858, 13.849, 14.95], [12.259, 2.872, 3.754], [9.123, 6.875, 4.429], [1.325, 13.347, 13.713], [10.765, 3.229, 12.833], [1.279, 13.68, 2.519], [4.489, 4.81, 3.402], [14.274, 11.697, 3.009], [9.335, 6.412, 1.604], [10.804, 11.126, 12.123], [8.278, 14.291, 4.275], [11.677, 7.533, 14.291], [0.707, 8.708, 14.688], [7.258, 1.71, 9.458], [1.086, 7.715, 3.354], [10.981, 14.876, 13.493], [0.674, 9.988, 10.354], [2.793, 7.464, 12.79], [6.53, 2.176, 13.406], [12.354, 14.932, 4.839], [0.894, 3.013, 1.423], [9.229, 10.428, 0.807], [0.282, 10.064, 6.91], [4.671, 5.067, 10.817], [13.18, 14.949, 0.771], [7.121, 5.912, 11.7], [5.698, 2.216, 2.839], [12.321, 9.356, 4.163], [12.715, 2.397, 11.013], [1.917, 6.51, 8.406], [3.115, 11.308, 13.093], [2.172, 3.241, 12.594], [13.097, 9.335, 0.979], [4.418, 4.329, 6.238], [0.305, 13.639, 6.679], [9.455, 8.568, 6.996], [7.971, 4.37, 14.882], [5.974, 8.268, 14.235], [12.58, 13.902, 9.078], [8.244, 2.77, 3.879], [0.965, 14.476, 11.201], [11.364, 9.116, 10.268], [12.511, 9.7, 6.929], [12.8, 5.405, 2.41], [8.988, 11.592, 4.414], [8.06, 7.562, 9.402], [10.599, 14.526, 2.656], [4.452, 9.682, 1.148], [14.966, 1.868, 14.117], [2.124, 2.075, 4.77], [10.436, 2.118, 7.231]]}}, "structure_relaxed_by_dft": {"cubic_cell_side_angstrom": 15.177, "positions_angstrom": {"Ge": [[4.142, 2.878, 14.519], [6.891, 12.588, 9.784], [5.772, 14.815, 9.754], [12.09, 6.879, 4.455], [8.068, 8.69, 1.424], [8.269, 11.012, 6.716], [5.247, 11.101, 8.74], [14.037, 3.947, 5.66], [14.555, 0.774, 3.046], [3.921, 14.664, 8.102], [0.84, 10.129, 4.542], [1.187, 7.689, 10.663], [2.202, 13.266, 4.991], [13.151, 8.217, 12.146], [0.954, 1.141, 6.959], [9.668, 9.283, 13.686], [13.574, 14.604, 11.697], [5.156, 13.181, 13.235], [14.687, 9.994, 12.84], [7.278, 0.834, 0.788], [4.421, 7.315, 9.119], [11.197, 0.985, 9.549], [1.687, 5.141, 14.46]], "Se": [[3.034, 11.046, 4.739], [4.602, 15.059, 11.84], [4.784, 9.34, 10.316], [14.41, 6.397, 11.264], [8.884, 12.529, 8.493], [5.931, 10.548, 6.56], [4.044, 5.076, 0.211], [13.104, 6.035, 6.492], [14.318, 2.558, 7.604], [1.016, 4.455, 4.811], [2.532, 1.314, 8.762]], "Te": [[6.276, 8.616, 3.372], [4.296, 14.741, 5.481], [13.345, 12.151, 13.372], [10.382, 5.653, 12.018], [6.332, 6.364, 7.644], [9.25, 0.03, 11.025], [7.07, 11.714, 12.232], [5.375, 13.929, 0.546], [9.34, 4.536, 8.272], [11.591, 5.669, 9.503], [3.498, 7.566, 5.038], [2.968, 12.316, 8.725], [3.183, 1.113, 1.089], [6.292, 2.322, 6.721], [9.572, 2.708, 1.411], [8.806, 14.045, 14.961], [12.481, 2.993, 3.751], [9.384, 6.948, 4.431], [1.375, 13.451, 13.908], [10.845, 2.991, 13.023], [1.239, 13.697, 2.556], [4.592, 4.882, 3.694], [14.421, 11.719, 3.196], [9.61, 6.553, 1.606], [10.957, 11.169, 12.135], [8.312, 14.499, 4.214], [11.828, 7.444, 14.281], [0.591, 9.075, 15.026], [7.089, 1.866, 9.387], [1.071, 7.65, 3.724], [10.917, 14.943, 13.439], [0.774, 10.261, 10.623], [2.847, 7.297, 12.705], [6.628, 2.334, 13.726], [12.488, 15.158, 4.808], [0.935, 2.894, 1.281], [9.839, 10.578, 0.837], [0.216, 10.361, 7.05], [4.55, 5.595, 11.159], [13.235, 15.048, 0.717], [7.276, 5.907, 11.712], [5.762, 2.353, 3.051], [12.438, 9.52, 4.323], [12.748, 2.484, 11.113], [1.994, 6.952, 8.282], [3.214, 11.45, 13.321], [2.268, 3.113, 12.697], [13.152, 9.296, 0.869], [4.3, 4.362, 6.448], [0.269, 13.75, 6.765], [9.559, 8.751, 7.101], [7.95, 4.586, 0.047], [6.36, 8.384, 14.601], [12.815, 14.163, 9.15], [8.351, 2.831, 3.964], [1.007, 14.341, 11.309], [11.461, 9.008, 10.335], [12.631, 9.756, 7.072], [13.096, 5.545, 2.494], [8.98, 11.768, 4.347], [8.132, 7.704, 9.489], [10.665, 14.889, 2.683], [4.645, 9.561, 1.31], [14.887, 1.649, 14.334], [2.04, 2.063, 4.767], [10.591, 2.244, 7.322]]}}, "run_times": ["melt and quench on a learned NEP in LAMMPS, and an anneal on PET-MAD-S 1.6, 6 runs (100 atoms): 944 to 1,120 s each on 4 vCPUs (AMD EPYC).", "r²SCAN+rVV10 relaxation in VASP, 6 runs (100 atoms): 787 to 1,948 s each on 16 vCPUs (AMD EPYC, Intel Xeon).", "r²SCAN response to a field in VASP, with no result, 2 runs: 118 to 10,200 s each on 16 vCPUs (AMD EPYC, Intel Xeon).", "r²SCAN+rVV10 elastic constants in VASP, 6 runs (100 atoms): 892 to 1,640 s each on 16 vCPUs (AMD EPYC).", "HSE06 levels in VASP, 4 runs (100 atoms): 229 to 335 s each on 16 vCPUs (AMD EPYC, Intel Xeon).", "r²SCAN optical spectrum in VASP, 4 runs (100 atoms): 431 to 836 s each on 16 vCPUs (AMD EPYC, Intel Xeon).", "r²SCAN response to a field in VASP, 2 runs (100 atoms): 2,555 to 3,770 s each on 16 vCPUs (AMD EPYC).", "r²SCAN+rVV10 force constants in VASP, 2 runs (100 atoms): 914 to 1,105 s each on 16 vCPUs (AMD EPYC)."]}